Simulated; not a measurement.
{"formula": "K2Pt(CN)4", "space_group": "Pccn", "property": "phonon spectrum", "method": {"name": "harmonic phonons by finite displacements in r²SCAN", "program": "The DFT code for the forces and phonopy 4.13 for the interpolation, with our own scripts for the force constants and sums", "known_error": "In our tests of r²SCAN on insulators without moments, the highest optical frequency at Γ, without any longitudinal shift, was typically 1.3% from the measured one (91 crystals) and the entropy at 298 K 1.2% (62), with nine in ten within about 6 and 4%, but one soft polar mode was 30% too low."}, "notes": ["The force constants are from frozen waves at 8 distinct wavevectors, on a superlattice that is at least 14 Å across.", "The LO–TO splitting is from Born charges and ε∞ found by perturbation theory with r²SCAN.", "The sums over the modes are given whether or not the crystal survives to each temperature, and leave out anharmonicity and thermal expansion.", "An instability between the calculated wavevectors could be missed, as could a weak one to a uniform strain.", "The Debye temperature is that of a Debye spectrum with the same mean frequency, and can lie far from the usual one, which rests on the sound waves.", "The dispersion's lines are in the reciprocal axes of the conventional cell, and run from Γ up to the wave that doubles the primitive cell. A point with * is interpolated, which is least sure for the lowest branches, and can make a real mode imaginary. At ζ = 0 the longitudinal modes have their shift for that direction. Only the lowest and the highest modes are listed, and … stands for the rest.", "Wavevectors q are in the reciprocal axes of the conventional cell.", "The values leave out spin–orbit coupling.", "The remaining notes are on the crystal's structure and ground state.", "The gap in r²SCAN is typically 20 to 30% too narrow, by our tests.", "With spin–orbit coupling a gap in r²SCAN is usually too narrow, so it needn't be nearer the real one than the gap without."], "caution": "Some of these results are doubtful; see the notes after them.", "values": {"has_imaginary_modes": null, "highest_frequency_cm-1": 2221, "optical_frequencies_at_gamma_cm-1": [28, 29, 34, 37, 38, 40, 45, 48, 48, 51, 54, 58, 64, 64, 74, 74, 77, 83, 84, 90, 92, 92, 95, 100, 102, 103, 105, 108, 108, 109, 112, 116, 117, 121, 124, 126, 127, 129, 130, 133, 133, 135, 136, 139, 144, 145, 148, 155, 155, 156, 156, 157, 161, 164, 165, 166, 168, 171, 175, 177, 181, 186, 187, 188, 193, 336, 336, 338, 339, 344, 346, 346, 346, 351, 352, 352, 353, 407, 407, 409, 409, 412, 412, 414, 415, 466, 466, 469, 469, 470, 470, 470, 470, 480, 481, 481, 481, 492, 492, 493, 493, 498, 498, 507, 508, 527, 528, 528, 529, 530, 530, 531, 532, 2166, 2166, 2169, 2170, 2171, 2172, 2173, 2180, 2185, 2186, 2188, 2192, 2213, 2213, 2221, 2221], "frequencies_at_zone_boundary_cm-1": {"q = (0, 1/2, 0)": [14, 14, 20, 20, 37, 37, 39, 39, 40, 40, 48, 48, 51, 51, 61, 61, 69, 69, 80, 80, 81, 81, 84, 84, 97, 97, 101, 101, 103, 103, 112, 112, 114, 114, 117, 117, 122, 122, 126, 126, 129, 129, 131, 131, 137, 137, 137, 137, 150, 150, 156, 156, 159, 159, 160, 160, 169, 169, 171, 171, 177, 177, 178, 178, 183, 183, 193, 193, 336, 336, 338, 338, 346, 346, 346, 346, 352, 352, 353, 353, 407, 407, 409, 409, 412, 412, 416, 416, 466, 466, 469, 469, 470, 470, 470, 470, 481, 481, 481, 481, 492, 492, 492, 492, 498, 498, 507, 507, 528, 528, 529, 529, 531, 531, 531, 531, 2166, 2166, 2169, 2169, 2171, 2171, 2181, 2181, 2185, 2185, 2190, 2190, 2213, 2213, 2221, 2221], "q = (0, 0, 1/2)": [16, 16, 25, 25, 37, 37, 39, 39, 40, 40, 45, 45, 56, 56, 68, 68, 69, 69, 75, 75, 80, 80, 88, 88, 91, 91, 96, 96, 105, 105, 108, 108, 109, 109, 114, 114, 117, 117, 124, 124, 125, 125, 131, 131, 143, 143, 145, 145, 146, 146, 153, 153, 155, 155, 164, 164, 166, 166, 169, 169, 175, 175, 184, 184, 194, 194, 201, 201, 339, 339, 340, 340, 343, 343, 344, 344, 352, 352, 353, 353, 408, 408, 408, 408, 413, 413, 414, 414, 468, 468, 468, 468, 470, 470, 470, 470, 480, 480, 481, 481, 492, 492, 493, 493, 503, 503, 504, 504, 528, 528, 528, 528, 530, 530, 531, 531, 2168, 2168, 2168, 2168, 2172, 2172, 2175, 2175, 2186, 2186, 2188, 2188, 2215, 2215, 2216, 2216], "q = (1/2, 0, 0)": [20, 20, 32, 32, 43, 43, 43, 43, 47, 47, 51, 51, 54, 54, 56, 56, 58, 58, 62, 62, 87, 87, 88, 88, 94, 94, 102, 102, 106, 106, 111, 111, 112, 112, 115, 115, 125, 125, 128, 128, 131, 131, 134, 134, 137, 137, 138, 138, 151, 151, 154, 154, 158, 158, 158, 158, 165, 165, 169, 169, 175, 175, 176, 176, 191, 191, 192, 192, 336, 336, 339, 339, 345, 345, 348, 348, 350, 350, 350, 350, 408, 408, 410, 410, 412, 412, 414, 414, 466, 466, 469, 469, 470, 470, 470, 470, 479, 479, 480, 480, 493, 493, 493, 493, 498, 498, 507, 507, 528, 528, 529, 529, 531, 531, 532, 532, 2167, 2167, 2170, 2170, 2176, 2176, 2176, 2176, 2186, 2186, 2189, 2189, 2213, 2213, 2221, 2221], "q = (1/2, 1/2, 0)": [26, 26, 26, 26, 33, 33, 44, 44, 45, 45, 53, 53, 53, 53, 57, 57, 65, 65, 71, 71, 81, 81, 86, 86, 96, 96, 100, 100, 108, 108, 112, 112, 114, 114, 116, 116, 119, 119, 125, 125, 127, 127, 134, 134, 141, 141, 144, 144, 146, 146, 150, 150, 160, 160, 164, 164, 166, 166, 169, 169, 172, 172, 180, 180, 184, 184, 199, 199, 336, 336, 338, 338, 345, 345, 349, 349, 349, 349, 352, 352, 408, 408, 410, 410, 412, 412, 415, 415, 466, 466, 469, 469, 470, 470, 470, 470, 479, 479, 480, 480, 493, 493, 493, 493, 498, 498, 507, 507, 528, 528, 529, 529, 530, 530, 532, 532, 2167, 2167, 2170, 2170, 2172, 2172, 2180, 2180, 2185, 2185, 2189, 2189, 2213, 2213, 2221, 2221], "q = (0, 1/2, 1/2)": [28, 28, 28, 28, 34, 34, 34, 34, 43, 43, 43, 43, 64, 64, 64, 64, 74, 74, 74, 74, 82, 82, 82, 82, 91, 91, 91, 91, 102, 102, 102, 102, 112, 112, 112, 112, 120, 120, 120, 120, 131, 131, 131, 131, 143, 143, 143, 143, 152, 152, 152, 152, 156, 156, 156, 156, 171, 171, 171, 171, 186, 186, 186, 186, 189, 189, 189, 189, 340, 340, 340, 340, 344, 344, 344, 344, 352, 352, 352, 352, 408, 408, 408, 408, 413, 413, 413, 413, 468, 468, 468, 468, 470, 470, 470, 470, 481, 481, 481, 481, 492, 492, 492, 492, 503, 503, 503, 503, 528, 528, 528, 528, 531, 531, 531, 531, 2168, 2168, 2168, 2168, 2173, 2173, 2173, 2173, 2187, 2187, 2187, 2187, 2216, 2216, 2216, 2216], "q = (1/2, 0, 1/2)": [34, 34, 34, 34, 40, 40, 40, 40, 49, 49, 49, 49, 61, 61, 61, 61, 65, 65, 65, 65, 78, 78, 78, 78, 99, 99, 99, 99, 105, 105, 105, 105, 113, 113, 113, 113, 118, 118, 118, 118, 131, 131, 131, 131, 138, 138, 138, 138, 159, 159, 159, 159, 161, 161, 161, 161, 168, 168, 168, 168, 176, 176, 176, 176, 192, 192, 192, 192, 340, 340, 340, 340, 345, 345, 345, 345, 350, 350, 350, 350, 409, 409, 409, 409, 413, 413, 413, 413, 468, 468, 468, 468, 470, 470, 470, 470, 480, 480, 480, 480, 493, 493, 493, 493, 503, 503, 503, 503, 529, 529, 529, 529, 531, 531, 531, 531, 2170, 2170, 2170, 2170, 2173, 2173, 2173, 2173, 2187, 2187, 2187, 2187, 2215, 2215, 2215, 2215], "q = (1/2, 1/2, 1/2)": [35, 35, 36, 36, 37, 37, 38, 38, 49, 49, 52, 52, 53, 53, 64, 64, 69, 69, 73, 73, 75, 75, 82, 82, 90, 90, 96, 96, 103, 103, 109, 109, 111, 111, 114, 114, 116, 116, 119, 119, 124, 124, 135, 135, 142, 142, 149, 149, 149, 149, 155, 155, 163, 163, 166, 166, 168, 168, 169, 169, 174, 174, 186, 186, 187, 187, 190, 190, 339, 339, 341, 341, 345, 345, 346, 346, 349, 349, 352, 352, 409, 409, 409, 409, 413, 413, 414, 414, 467, 467, 468, 468, 469, 469, 470, 470, 480, 480, 480, 480, 493, 493, 493, 493, 503, 503, 503, 503, 528, 528, 529, 529, 531, 531, 531, 531, 2169, 2169, 2170, 2170, 2172, 2172, 2175, 2175, 2186, 2186, 2187, 2187, 2215, 2215, 2215, 2215]}, "dispersion_cm-1": {"(ζ, 0, 0)": {"ζ = 0": [0, 0, 0, 28, 29, 35, 37, 38, 42, 45, 48, 48, 51, 54, 58, 64, 64, 74, "…", 2192, 2213, 2213, 2221, 2221], "ζ = 1/4*": [9, 16, 31, 36, 36, 38, 42, 43, 44, 45, 46, 47, 50, 52, 56, "…", 2188, 2191, 2213, 2213, 2221, 2221], "ζ = 1/2": [20, 20, 32, 32, 43, 43, 43, 43, 47, 47, 51, 51, 54, 54, 56, 56, 58, 58, 62, 62, 87, 87, 88, 88, 94, 94, 103, 103, 106, 106, "…", 2176, 2176, 2186, 2186, 2189, 2189, 2213, 2213, 2221, 2221]}, "(0, ζ, 0)": {"ζ = 0": [0, 0, 0, 29, 30, 35, 37, 38, 40, 45, 48, 48, 51, 54, 58, 64, 64, "…", 2192, 2213, 2213, 2221, 2221], "ζ = 1/4*": [6, 10, 21, 23, 27, 37, 38, 38, 40, 46, 48, 49, 49, 53, 59, "…", 2191, 2213, 2213, 2221, 2221], "ζ = 1/2": [14, 14, 20, 20, 37, 37, 39, 39, 40, 40, 48, 48, 51, 51, 61, 61, 69, 69, 80, 80, 81, 81, 85, 85, 97, 97, 101, 101, 103, 103, "…", 2181, 2181, 2185, 2185, 2190, 2190, 2213, 2213, 2221, 2221]}, "(0, 0, ζ)": {"ζ = 0": [0, 0, 0, 28, 29, 35, 37, 38, 40, 45, 48, 48, 51, 54, 58, 64, 64, 74, 74, "…", 2192, 2213, 2213, 2221, 2221], "ζ = 1/4*": [10, 12, 24, 24, 31, 35, 36, 36, 44, 44, 46, 47, 50, 58, 61, "…", 2190, 2213, 2214, 2219, 2219], "ζ = 1/2": [16, 16, 25, 25, 37, 37, 39, 39, 40, 40, 45, 45, 56, 56, 68, 68, 69, 69, 75, 75, 80, 80, 88, 88, 91, 91, 96, 96, 105, 105, "…", 2175, 2175, 2187, 2187, 2188, 2188, 2215, 2215, 2216, 2216]}}, "density_of_states": {"bin_width_cm-1": 200, "percent_of_modes": [51, 9, 27, 0, 0, 0, 0, 0, 0, 0, 9, 3]}, "mean_frequency_cm-1": 484, "mean_frequency_by_element_cm-1": {"K": 110, "Pt": 118, "C": 729, "N": 516}, "debye_temperature_of_the_mean_frequency_K": 928, "widest_gap_cm-1": 1634, "branch_groups": [{"branches": 68, "range_cm-1": [0, 204], "kinetic_energy_percent": {"N": 40, "K": 35, "Pt": 15, "C": 10}}, {"branches": 12, "range_cm-1": [336, 353], "kinetic_energy_percent": {"C": 70, "N": 29}}, {"branches": 8, "range_cm-1": [407, 417], "kinetic_energy_percent": {"N": 46, "C": 38, "Pt": 16}}, {"branches": 8, "range_cm-1": [466, 471], "kinetic_energy_percent": {"C": 63, "N": 37}}, {"branches": 4, "range_cm-1": [479, 481], "kinetic_energy_percent": {"C": 66, "N": 34}}, {"branches": 8, "range_cm-1": [492, 508], "kinetic_energy_percent": {"C": 75, "N": 22}}, {"branches": 8, "range_cm-1": [527, 532], "kinetic_energy_percent": {"C": 84, "N": 10}}, {"branches": 12, "range_cm-1": [2166, 2192], "kinetic_energy_percent": {"C": 56, "N": 44}}, {"branches": 4, "range_cm-1": [2213, 2221], "kinetic_energy_percent": {"C": 58, "N": 42}}], "zero_point_energy_meV_per_atom": 89.9, "vibrational_free_energy_meV_per_atom": {"50 K": 89, "100 K": 85, "200 K": 70, "298 K": 46, "600 K": -62, "1000 K": -257}, "vibrational_entropy_J_per_K_mol_atoms": {"50 K": 4.3, "100 K": 10.3, "200 K": 19.7, "298 K": 26.7, "600 K": 40.9, "1000 K": 52.2}, "isochoric_heat_capacity_J_per_K_mol_atoms": {"50 K": 6.3, "100 K": 11.0, "200 K": 16.3, "298 K": 18.8, "600 K": 21.4, "1000 K": 23.0}, "isochoric_specific_heat_at_298_K_J_per_g_K": 0.547, "mean_on_site_force_constant_N_per_m": {"K": 32, "Pt": 429, "C": 741, "N": 622}, "rms_displacement_along_one_axis_at_298_K_Å": null, "rms_displacement_along_one_axis_at_0_K_Å": null, "rms_displacement_by_axis_at_298_K_Å": null}, "structure": {"cell": {"a": 9.079, "b": 13.689, "c": 7.017}, "sites": [["K", "8e", 0.1446, 0.6025, 0.2033], ["Pt", "4c", 0.25, 0.25, 0.4122], ["C", "8e", 0.0403, 0.2098, 0.9174], ["C", "8e", 0.1958, 0.1102, 0.4065], ["N", "8e", 0.0827, 0.6862, 0.5754], ["N", "8e", 0.165, 0.0278, 0.3973]], "relaxed_in": "r²SCAN", "starting_structure": "a measured one from the Crystallography Open Database"}, "ground_state": {"method": "r²SCAN", "program": "dft", "energy_above_hull_meV_per_atom": 8, "magnetic_order": "none"}, "notes_on_the_results": {"notes": ["The mode of 14 cm⁻¹ at q = (0, 1/2, 0) is within the calculation's noise of zero, and so might be imaginary.", "The optical frequencies at Γ are without the shift of the longitudinal modes, which takes none above the highest.", "The zone's boundary is listed only where a wave doubles the cell. The softest mode there has 47% of its kinetic energy on Pt, 23% on K, 18% on N and 13% on C, and moves the atoms mostly along c.", "A mode at Γ or on the zone's boundary is too soft, beside the calculation's noise, to be sure of its frequency or that it's real, so the displacements are unsettled and may be far off, and the sums at 50 to 200 K are less sure than the rest.", "The remaining notes are on the crystal's structure and ground state.", "The ground state's band edges weren't searched for again with spin–orbit coupling, so its gap with that may be too wide."]}, "run_times": {"this_property": ["r²SCAN single point, 154 runs: from 16 s (44 atoms, 32 k-points) to 3.2 min (88 atoms, 16 k-points) on 16 vCPUs, summing to 2.0 h.", "r²SCAN DFPT permittivity and Born charges with their ground state (44 atoms, 16 k-points, 108-point k-mesh for the density and further k-points of its own for the field's response): 2.4 min on 16 vCPUs (AMD EPYC).", "phonopy, phonon spectrum and thermal properties from given force constants (44 atoms): 19 s on 4 vCPUs (Intel Xeon).", "phonopy, phonon density of states from given force constants (44 atoms): 2 s on 4 vCPUs (Intel Xeon).", "phonopy, phonon dispersion from given force constants (44 atoms): 3 s on 4 vCPUs (Intel Xeon).", "Together these used 32 vCPU-hours."]}}